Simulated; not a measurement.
{"formula": "SiC", "crystal": "4H-SiC", "space_group": "P6_3mc", "property": "how much a point defect lowers the lattice thermal conductivity", "of": {"defect": "Cr on Si's site", "site": "2b (0.3333, 0.6667, 0.25)", "charge": 1, "unpaired_electrons": 1, "guest's_distance_from_that_site_in_r²SCAN_Å": 0.01, "masses_amu": {"Cr": 52.0, "Si": 28.1}, "1e20_per_cm3_as_percent_of_the_atoms": 0.1}, "series": ["Defects on Si's site in 4H-SiC, at a charge of +1, as scatterers of heat", "Cr on Si's site in 4H-SiC, at each charge, as a scatterer of heat", "Cr on Si's site in different crystals, at a charge of +1, as a scatterer of heat"], "method": {"programs": "VASP 6.6.1 for the forces, phono3py 4.13 for three-phonon scattering and the Boltzmann equation, FourPhonon 1.3 for four-phonon scattering, and our own scripts for the sum over the three lowest branches, isotope scattering (by Tamura's formula), relaxations, force constants and T-matrix", "steps": ["The defect's spin and starting structure were taken from a separate search of ours in VASP, among several structures. By that search's energies in r²SCAN, set against HSE06's band edges, this is its stable charge for Fermi levels from 0.09 to 0.5 eV above the valence-band top, in a gap of 3.14 eV.", "It was relaxed in r²SCAN in supercells of 72 and 256 sites, and from r²SCAN's structure in HSE06 and in PBEsol in 72, each at that method's own lattice constants, in a uniform background charge, with its spin held. Since one k-point can distort a defect in the small supercell, r²SCAN relaxed it there with 3 symmetric ones, and the force that one alone then leaves was taken out of the other two methods' relaxations. Its distances and stretching constants are given for the large supercell in r²SCAN, and for the small one in the other two. ", "In each of those, force constants were calculated for the guest and its first neighbours, and for any far-moved or spin-bearing atoms and their neighbours, by moves of ±0.02 Å, with symmetry used for equivalent atoms. In r²SCAN's small supercell that was done for the nearest 17 atoms, out to about the second neighbours, and every method takes the outer ones' part from there. HSE06 and PBEsol take the change from the small supercell to the large one from r²SCAN. Further out, to about 8 Å, the change in the force constants comes from the defect's strain and the pure crystal's third-order constants.", "Each phonon's rate of scattering is the T-matrix's, which holds to all orders for one defect in an endless crystal (after Mingo and others, 2010). It's averaged over the defect's orientations, multiplied by the concentration, and added to the phonon's other rates. A rate that is given for a frequency is a weighted mean over the phonons within about 12% of it, each scaled to it as the fourth power (or within about 20% and as the square, for the pure crystal's). So near a sharp resonance it can be far from the rate at that very frequency. Mass and bonds interfere, so their separate parts don't add up to the whole. A resonance here is a frequency at which one scattering channel's phase shift rises through an odd multiple of π/2, where that channel scatters as strongly as it can. It may be sharp or very broad, and is counted only if the shift goes on by at least 0.1π before it falls back. The shifts are found with the crystal's spectrum smoothed over about 0.2% of its highest frequency, so a resonance that needs a sharper feature of that spectrum, such as a flat band's edge, isn't counted. In 200 tests on coarser grids of frequencies and wavevectors, 96% gave the same result within 3%. In the others the lowest resonance moved by up to 60%, or was found on only one grid.", "The pure crystal was relaxed in each method, at 0 K and with no thermal expansion. HSE06's was relaxed in r²SCAN with the hybrid's change in the forces and stress added, as found in a supercell of 72 atoms.", "Its harmonic force constants come from moving each atom by ±0.02 Å, in r²SCAN in a supercell of 256 atoms. HSE06's and PBEsol's are those, plus the method's own difference from r²SCAN in 72 atoms. Each supercell has one k-point, away from Γ, and a cutoff of 420 eV. The dipoles' long-range part has VASP's Born charges in PBEsol, and the electronic permittivity in r²SCAN from our DFT code. It's multiplied by 1.02 in HSE06 and 0.92 in PBEsol, as fitted to their distant force constants.", "Its third- and fourth-order constants were fitted to the forces in small, randomly shaken supercells, in r²SCAN and in PBEsol. HSE06 has no fit of its own. It takes r²SCAN's, with the third order multiplied by 1.03, the ratio of the two methods' cubic forces in one shaken supercell.", "The conductivity is the lattice's alone, with three-phonon, four-phonon and natural isotope scattering, and is a mean over directions unless one is named. Relaxation times were summed over a mesh of 3,703 wavevectors, except in the three lowest branches, which our own script summed over 6,000 distinct ones that crowd towards Γ. There the three- and four-phonon rates are interpolated, with the three-phonon ones near Γ calculated on meshes two and four times as fine. For longer waves than were calculated, both are taken to fall as the square of the frequency. What the full solution of the Boltzmann equation adds to the relaxation times' result was taken from a mesh of 1,125 wavevectors, and the tunnelling between branches was added."], "known_error": "This method missed our pass mark against measurements at 300 K. For 11 impurities that give few free carriers, r²SCAN's added thermal resistivity is typically off by a factor of 1.6, either way, where the mark was 1.5. The worst three are off by 2.5 to 3, and the conductivity itself typically by 22%. Of 21 pairs of their samples that differ clearly, 15 are in the right order. A twelfth impurity gave no result. It's much worse for dopants that give free carriers. For five in Si, 3C-SiC and GaN, the measured added resistivity is typically four times r²SCAN's, and can be far more, probably because the carriers' own scattering is left out. So these values aren't those of a crystal with that many free carriers. The change in the force constants is cut off beyond the nearest atoms, in every method alike. Against r²SCAN's own forces for a frozen sound wave, on ten dopants, that put the bonds' part of the scattering off by about 10% in the middle of the acoustic band, and by a typical factor of 1.5 (2.7 at worst) at the lowest frequencies tested, either way. Against published calculations of 12 defects, r²SCAN's added resistivity is within 40% for nine. For three shallow dopants it's about two to four times smaller than theirs, which we haven't explained."}, "results": {"r²SCAN": {"mean_conductivity_at_300_K_without_free_carriers_W_per_m_K": {"pure": 412, "1e17 per cm³": 411, "1e18 per cm³": 406, "1e19 per cm³": 363, "1e20 per cm³": 233, "1e21 per cm³": 102}, "defects_per_cm3_that_lower_it_by": {"a tenth": 8e+18, "half": 1.5e+20}, "with_1e20_defects_per_cm3": {"fall_at_300_K_percent": 44, "added_thermal_resistivity_at_300_K_m_K_per_kW": 1.9, "conductivity_at_300_K_with_part_of_the_scattering_W_per_m_K": {"the change of mass alone": 285, "the change of the bonds alone": 306}, "other_conductivities_W_per_m_K": {"across c, at 300 K": {"pure": 438, "with_defects": 239}, "along c, at 300 K": {"pure": 360, "with_defects": 220}, "at 200 K": {"pure": 898, "with_defects": 424}, "at 400 K": {"pure": 260, "with_defects": 163}, "at 600 K": {"pure": 150, "with_defects": 107}, "with boundaries that limit free paths to 20 nm, at 300 K": {"pure": 32.1, "with_defects": 25.4}, "with boundaries that limit free paths to 100 nm, at 300 K": {"pure": 93.8, "with_defects": 56.0}, "with boundaries that limit free paths to 1000 nm, at 300 K": {"pure": 233, "with_defects": 115}}, "below_which_half_of_the_heat_is_carried_by_relaxation_times_at_300_K": {"frequency_THz": {"pure": 5.1}, "free_path_nm": {"pure": 700}}, "mean_scattering_rates_of_phonons_at_300_K_per_ns": {"2 THz": {"by_the_defects": 0.15, "by_their_mass_alone": 0.056, "by_their_bonds_alone": 0.093, "in_the_pure_crystal": 1.9}, "3 THz": {"by_the_defects": 0.83, "by_their_mass_alone": 0.32, "by_their_bonds_alone": 0.46, "in_the_pure_crystal": 6.6}, "4 THz": {"by_the_defects": 3.1, "by_their_mass_alone": 1.3, "by_their_bonds_alone": 1.4, "in_the_pure_crystal": 6.6}, "6 THz": {"by_the_defects": 61, "by_their_mass_alone": 14, "by_their_bonds_alone": 6.6, "in_the_pure_crystal": 22}, "8 THz": {"by_the_defects": 120, "by_their_mass_alone": 82, "by_their_bonds_alone": 41, "in_the_pure_crystal": 30}, "12 THz": {"by_the_defects": 78, "by_their_mass_alone": 42, "by_their_bonds_alone": 52, "in_the_pure_crystal": 100}}}, "lowest_resonance": {"frequency_THz": 7.1}, "the_guest's_neighbours": [{"to": "4 C", "distance_Å": 1.9, "stretching_constant_eV_per_Å2": 11.4}], "Si's_neighbours_in_the_pure_crystal": [{"to": "4 C", "distance_Å": 1.89, "stretching_constant_eV_per_Å2": 10.0}], "principal_stiffnesses_against_moving_that_atom_alone_eV_per_Å2": {"Cr": [22.6, 22.8, 30.0], "Si in the pure crystal": [25.7, 26.5, 26.5]}}, "HSE06": {"mean_conductivity_at_300_K_without_free_carriers_W_per_m_K": {"pure": 454, "1e17 per cm³": 453, "1e18 per cm³": 446, "1e19 per cm³": 396, "1e20 per cm³": 247, "1e21 per cm³": 106}, "defects_per_cm3_that_lower_it_by": {"a tenth": 7.4e+18, "half": 1.3e+20}, "with_1e20_defects_per_cm3": {"fall_at_300_K_percent": 46, "added_thermal_resistivity_at_300_K_m_K_per_kW": 1.8, "conductivity_at_300_K_with_part_of_the_scattering_W_per_m_K": {"the change of mass alone": 309, "the change of the bonds alone": 330}, "other_conductivities_W_per_m_K": {"across c, at 300 K": {"pure": 482, "with_defects": 253}, "along c, at 300 K": {"pure": 396, "with_defects": 234}, "at 200 K": {"pure": 973, "with_defects": 439}, "at 400 K": {"pure": 287, "with_defects": 175}, "at 600 K": {"pure": 165, "with_defects": 115}, "with boundaries that limit free paths to 20 nm, at 300 K": {"pure": 33.0, "with_defects": 26.1}, "with boundaries that limit free paths to 100 nm, at 300 K": {"pure": 98.2, "with_defects": 58.2}, "with boundaries that limit free paths to 1000 nm, at 300 K": {"pure": 251, "with_defects": 120}}, "below_which_half_of_the_heat_is_carried_by_relaxation_times_at_300_K": {"frequency_THz": {"pure": 5.1}, "free_path_nm": {"pure": 820}}, "mean_scattering_rates_of_phonons_at_300_K_per_ns": {"2 THz": {"by_the_defects": 0.16, "by_their_mass_alone": 0.056, "by_their_bonds_alone": 0.097, "in_the_pure_crystal": 1.8}, "3 THz": {"by_the_defects": 0.86, "by_their_mass_alone": 0.32, "by_their_bonds_alone": 0.48, "in_the_pure_crystal": 6.0}, "4 THz": {"by_the_defects": 3.3, "by_their_mass_alone": 1.3, "by_their_bonds_alone": 1.5, "in_the_pure_crystal": 5.9}, "6 THz": {"by_the_defects": 68, "by_their_mass_alone": 14, "by_their_bonds_alone": 6.8, "in_the_pure_crystal": 20}, "8 THz": {"by_the_defects": 120, "by_their_mass_alone": 80, "by_their_bonds_alone": 46, "in_the_pure_crystal": 30}, "12 THz": {"by_the_defects": 77, "by_their_mass_alone": 42, "by_their_bonds_alone": 51, "in_the_pure_crystal": 91}}}, "lowest_resonance": {"frequency_THz": 7.0}, "the_guest's_neighbours": [{"to": "4 C", "distance_Å": 1.89, "stretching_constant_eV_per_Å2": 11.4}], "Si's_neighbours_in_the_pure_crystal": [{"to": "4 C", "distance_Å": 1.88, "stretching_constant_eV_per_Å2": 10.5}], "principal_stiffnesses_against_moving_that_atom_alone_eV_per_Å2": {"Cr": [22.9, 23.0, 30.2], "Si in the pure crystal": [26.4, 27.1, 27.1]}}, "PBEsol": {"mean_conductivity_at_300_K_without_free_carriers_W_per_m_K": {"pure": 415, "1e17 per cm³": 414, "1e18 per cm³": 408, "1e19 per cm³": 365, "1e20 per cm³": 226, "1e21 per cm³": 95.8}, "defects_per_cm3_that_lower_it_by": {"a tenth": 7.9e+18, "half": 1.3e+20}, "with_1e20_defects_per_cm3": {"fall_at_300_K_percent": 45, "added_thermal_resistivity_at_300_K_m_K_per_kW": 2.0, "conductivity_at_300_K_with_part_of_the_scattering_W_per_m_K": {"the change of mass alone": 286, "the change of the bonds alone": 298}, "other_conductivities_W_per_m_K": {"across c, at 300 K": {"pure": 440, "with_defects": 232}, "along c, at 300 K": {"pure": 363, "with_defects": 214}, "at 200 K": {"pure": 888, "with_defects": 398}, "at 400 K": {"pure": 262, "with_defects": 161}, "at 600 K": {"pure": 151, "with_defects": 106}, "with boundaries that limit free paths to 20 nm, at 300 K": {"pure": 31.6, "with_defects": 24.8}, "with boundaries that limit free paths to 100 nm, at 300 K": {"pure": 92.0, "with_defects": 54.3}, "with boundaries that limit free paths to 1000 nm, at 300 K": {"pure": 230, "with_defects": 112}}, "below_which_half_of_the_heat_is_carried_by_relaxation_times_at_300_K": {"frequency_THz": {"pure": 4.9}, "free_path_nm": {"pure": 850}}, "mean_scattering_rates_of_phonons_at_300_K_per_ns": {"2 THz": {"by_the_defects": 0.19, "by_their_mass_alone": 0.065, "by_their_bonds_alone": 0.12, "in_the_pure_crystal": 2.2}, "3 THz": {"by_the_defects": 1.0, "by_their_mass_alone": 0.38, "by_their_bonds_alone": 0.6, "in_the_pure_crystal": 6.0}, "4 THz": {"by_the_defects": 4.0, "by_their_mass_alone": 1.5, "by_their_bonds_alone": 1.9, "in_the_pure_crystal": 5.8}, "6 THz": {"by_the_defects": 93, "by_their_mass_alone": 19, "by_their_bonds_alone": 8.9, "in_the_pure_crystal": 23}, "8 THz": {"by_the_defects": 110, "by_their_mass_alone": 73, "by_their_bonds_alone": 56, "in_the_pure_crystal": 35}, "12 THz": {"by_the_defects": 81, "by_their_mass_alone": 37, "by_their_bonds_alone": 56, "in_the_pure_crystal": 100}}}, "lowest_resonance": {"frequency_THz": 6.7}, "the_guest's_neighbours": [{"to": "4 C", "distance_Å": 1.89, "stretching_constant_eV_per_Å2": 11.4}], "Si's_neighbours_in_the_pure_crystal": [{"to": "4 C", "distance_Å": 1.89, "stretching_constant_eV_per_Å2": 10.1}], "principal_stiffnesses_against_moving_that_atom_alone_eV_per_Å2": {"Cr": [22.1, 22.4, 29.5], "Si in the pure crystal": [24.6, 25.3, 25.3]}}}, "agreement": "At 300 K, 1e20 of these defects per cm³ lower the mean conductivity by 44% in r²SCAN, 46% in HSE06 and 45% in PBEsol. So the methods agree closely on the added resistivity, whose largest value is 1.09 times the smallest. Beside that of the Si that it replaces, the guest's mean stiffness is 4% lower in r²SCAN, 6% lower in HSE06 and 2% lower in PBEsol. In every method the changes of mass and of the bonds scatter about equally. The lowest resonance is at 7.1 THz in r²SCAN, 7.0 THz in HSE06 and 6.7 THz in PBEsol.", "structure": {"host": {"cell_in_Å": {"r²SCAN": {"a": 3.076, "c": 10.071}, "HSE06": {"a": 3.069, "c": 10.048}, "PBEsol": {"a": 3.079, "c": 10.08}}, "sites_in_r²SCAN": [["Si", "2a", 0.0, 0.0, 0.0], ["Si", "2b", 0.3333, 0.6667, 0.25], ["C", "2a", 0.0, 0.0, 0.1874], ["C", "2b", 0.3333, 0.6667, 0.4381]], "starting_structure": "a calculated one from the Alexandria database"}, "the_guest's_place_in_r²SCAN_as_fractions_of_the_cell": [0.336, 0.668, 0.25], "nearby_atoms_in_r²SCAN_in_Å_from_the_guest_with_x_along_a_and_y_in_the_plane_of_a_and_b": [["Cr", 0.0, 0.0, 0.0], ["C", -0.03, -1.79, -0.65], ["C", 0.0, 0.0, 1.9], ["C", -1.57, 0.87, -0.64], ["C", 1.56, 0.9, -0.62], ["Si", -1.54, 2.68, 0.01], ["Si", 1.55, -2.67, 0.01], ["Si", 3.09, -0.02, 0.01], ["Si", 1.53, 0.88, -2.54], ["Si", 1.53, 2.69, 0.01], ["Si", 0.0, -1.8, 2.52], ["Si", -1.56, 0.9, 2.52], ["Si", 1.56, 0.9, 2.52], ["Si", -3.1, -0.02, 0.02], ["Si", -1.57, -2.68, 0.02], ["Si", -0.01, -1.78, -2.55], ["Si", -1.54, 0.88, -2.55]]}, "notes": {"on all the methods": ["These values are for this defect alone, spread at random, with no clusters or precipitates. The higher concentrations may be far more than the crystal can dissolve.", "A charged defect comes with free carriers or with other defects that balance its charge, and their own scattering is left out, as is any heat that carriers conduct. For a shallow dopant, the free carriers can scatter more than the dopant does.", "The charge's pull on the ions is included only within the supercell. In 16 tests in r²SCAN, carrying it on to 11 Å by Coulomb's law typically raised the added resistivity by about 10% (from −4 to +21%), so it's probably a little low here, unless other charges screen that pull. The rates at the lowest frequencies typically rose by half, and at most nearly threefold, while some others fell. In 56 more tests it moved the lowest resonance by over 10% in about a tenth, and at most by a factor of two.", "Scattering by the defect's spin, or by its hopping between equivalent distortions, is left out.", "Spin–orbit coupling is left out.", "In r²SCAN, the added resistivity at 1e20 per cm³ changes by 2.2% without the finest mesh of wavevectors, by relaxation times, and by 3.2% if the second neighbours' own force constants come from the strain alone.", "The pure crystal's own force constants and scattering rates were calculated once beforehand, in 392 core-hours, which the runs below leave out.", "VASP prints its BRMIX warning once in a charged cell's first, rough run, since that starts from neutral atoms' density. That one is harmless."], "on HSE06": ["Force constants that should be equal differ from their mean by up to 1.24 eV/Å², or 4.7% of a host atom's stiffness, so they are rough.", "So these values are from a second study, with LMAXFOCKAE = 4 and PRECFOCK = Normal, which passes our test. The pure crystal's runs have our usual settings."], "on PBEsol": ["Force constants that should be equal differ from their mean by up to 1.01 eV/Å², or 4.1% of a host atom's stiffness, so they are rough.", "Its highest filled level lies only 0.13 eV below the lowest empty one of that spin. The force constants are sensitive to that gap, and phonons may also scatter by exciting the electrons, which is left out."]}, "run_times": ["r²SCAN relaxation in VASP, 3 runs (72 to 256 atoms): 861 to 3,386 s each on 32 vCPUs (AMD EPYC).", "r²SCAN relaxation in VASP (72 atoms): 177 s on 16 vCPUs (AMD EPYC).", "r²SCAN force constants in VASP, 5 runs (72 atoms): 504 to 2,781 s each on 16 vCPUs (AMD EPYC).", "the change in the force constants, and the supercell's stability, 7 runs: 1 to 2 s each on 4 vCPUs (AMD EPYC, Intel Xeon).", "r²SCAN force constants in VASP, 4 runs (256 atoms): 6,334 to 12,059 s each on 32 vCPUs (AMD EPYC, Intel Xeon).", "the T-matrix, and the Boltzmann equation in phono3py, 3 runs: 222 to 260 s each on 16 vCPUs (AMD EPYC, Intel Xeon).", "the scattering's phase shifts, for any resonances, 3 runs: 62 to 84 s each on 16 vCPUs (AMD EPYC, Intel Xeon).", "HSE06 relaxation in VASP, 4 runs (72 atoms): 3,210 to 5,153 s each on 16 vCPUs (AMD EPYC).", "HSE06 single point, with the orbitals' phases, in VASP (72 atoms): 2,762 s on 16 vCPUs (Intel Xeon).", "HSE06 relaxation in VASP (72 atoms): 1,060 s on 32 vCPUs (AMD EPYC).", "HSE06 single point, with the orbitals' phases, in VASP (72 atoms): 2,371 s on 32 vCPUs (AMD EPYC).", "HSE06 force constants in VASP, 3 runs (72 atoms): 18,394 to 29,413 s each on 32 vCPUs (AMD EPYC, Intel Xeon).", "PBEsol relaxation in VASP (72 atoms): 223 s on 16 vCPUs (Intel Xeon).", "PBEsol force constants in VASP, 2 runs (72 atoms): 397 to 755 s each on 16 vCPUs (AMD EPYC, Intel Xeon)."]}